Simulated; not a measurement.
{"formula": "Pb15TiO17", "space_group": "Pmm2", "property": "surface energy and band edges", "of": {"face": "(0 1 1)", "terminations": ["Pb (out of PbO), with Pb at 0.59 Å, PbO at 1.22 Å, O at 1.36 Å, PbO at 1.83 Å, O at 1.97 Å and PbO at 2.44 Å beneath it as cut", "Pb, with Pb at 0.56 Å, Pb at 1.27 Å, O at 1.38 Å, O at 1.70 Å, PbO at 1.90 Å, O (out of PbO) at 2.03 Å and Ti at 2.29 Å beneath it as cut"]}, "method": {"name": "r²SCAN+rVV10 on a slab", "program": "dft"}, "notes": ["The cut isn't flat, but goes round some atoms.", "The slab's two sides differ, so its energy and stress are their means, and any pair of numbers is in the order of the terminations.", "The slab is bare and stoichiometric. A learned potential (PET-OMat) chose its cut.", "The values leave out spin–orbit coupling.", "The remaining notes are on the crystal's structure and ground state.", "The gap in r²SCAN+rVV10 is typically 20 to 30% too narrow, by our tests."], "caution": "Some of these results are doubtful; see the notes after them.", "structure": {"cell": {"a": 3.824, "b": 32.884, "c": 4.895}, "sites": [["Pb", "1a", 0, 0, 0], ["Pb", "2g", 0, 0.1264, 0], ["Pb", "2g", 0, 0.2527, 1], ["Pb", "2g", 0, 0.3792, 0.9961], ["Pb", "2h", 0.5, 0.0632, 0.5201], ["Pb", "2h", 0.5, 0.1896, 0.5202], ["Pb", "2h", 0.5, 0.3159, 0.52], ["Pb", "2h", 0.5, 0.4425, 0.4988], ["Ti", "1b", 0, 0.5, 0.9132], ["O", "1b", 0, 0.5, 0.2666], ["O", "1c", 0.5, 0, 0.7419], ["O", "1d", 0.5, 0.5, 0.7923], ["O", "2g", 0, 0.0632, 0.7782], ["O", "2g", 0, 0.1895, 0.7782], ["O", "2g", 0, 0.3159, 0.7779], ["O", "2g", 0, 0.444, 0.7815], ["O", "2h", 0.5, 0.1264, 0.742], ["O", "2h", 0.5, 0.2528, 0.742], ["O", "2h", 0.5, 0.379, 0.74]], "relaxed_in": "r²SCAN+rVV10", "starting_structure": "a calculated one from the Materials Project", "slab": {"atoms": 165, "thickness_A": 24.2, "surface_cell": {"a": 3.82, "b": 33.25, "gamma": 90.0}}}, "values": {"mean_surface_energy_J_per_m2": null, "ionisation_energy_eV": null, "electron_affinity_eV": null}, "ground_state": {"method": "r²SCAN+rVV10", "program": "dft", "energy_above_hull_meV_per_atom": 5, "magnetic_order": "none"}, "notes_on_the_results": {"notes": ["As cut, the slab has an electric field inside, from a polar cut or from charge that passes between its sides, and it wasn't relaxed. Another termination of this face needn't have one. Such a field tilts a slab's levels, and makes its energy depend on its thickness. So its figures are unreliable, and none is given as a value.", "The cut breaks 1.6 Pb–O (2.38 to 2.40 Å) bonds per nm², besides 3.1 Pb–O (2.92 Å) contacts, for the two new faces together."], "on_the_method": {"known_error": "None applies, since it gives no value."}}, "run_times": {"this_property": ["The learned potential PET-OMat, first guess at the structure, which DFT may not use (33 atoms): 13 s on 4 vCPUs (Intel Xeon).", "The learned potential PET-OMat, screening and relaxations of candidate slabs, 3 runs: from 2.3 min (at most 128 atoms, 1 face) to 5.5 min (at most 200 atoms, 5 faces) on 16 vCPUs (AMD EPYC), summing to 13 min.", "r²SCAN+rVV10 single point, 7 runs: from 15 s (33 atoms, 30 k-points) to 9.5 min (165 atoms, 30 k-points, cell with vacuum) on 16 vCPUs (AMD EPYC), summing to 25 min.", "r²SCAN+rVV10 single point, 2 runs (165 atoms, 30 k-points, cell with vacuum): 10 to 11 min each on 32 vCPUs (AMD EPYC).", "r²SCAN+rVV10 single point (33 atoms, 30 k-points): 69 s on 4 vCPUs (Intel Xeon 6975P-C).", "r²SCAN+rVV10 single point with band energies (33 atoms, 30 k-points, bands at 1 k-point): 16 s on 16 vCPUs (AMD EPYC).", "HSE06 single point with band energies (33 atoms, 30 k-points, bands at 3 k-points): 49 s on 32 vCPUs (AMD EPYC).", "Together these used 22 vCPU-hours.", "These runs were for 3 cuts of its faces together."]}}